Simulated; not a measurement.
{"formula": "Cu2NiGeO4", "space_group": "Fmm2", "property": "relaxed structure and formation energy", "method": {"name": "r²SCAN+U (U = 2.4 eV on Ni)", "program": "dft", "known_error": "On oxides and halides with a U in our tests, it missed measured formation enthalpies by 0.03 eV per atom and volumes by 1% on average. Its competing phases and elements may have used any of our builds. Put on one zero, their energies agreed within 0.13 meV per atom in nine of ten, but about one magnetic run in fifty ended in another state."}, "notes": ["A learned potential took the relaxation's first steps, and DFT finished it. No distortion of lower symmetry was looked for, except any that an order of spins or orbitals brings, so the crystal may be unstable against one.", "The hull is built from a list of measured and predicted phases of these elements, in the same method. Most of those were relaxed by a learned potential and then loosely by DFT, which in a few left the potential's cell as it was.", "The energies of the metals with a U, and of O₂, F₂ and Cl₂, each have a shift that is fitted to measured formation enthalpies.", "The states at the Fermi level are averaged over about 0.1 eV.", "A label such as O1 counts that element's sites, in the structure's order.", "The formation energy is relative to fcc Cu, Ni's fitted energy, diamond Ge and O₂'s fitted energy.", "r²SCAN binds monovalent Cu in oxides too weakly against divalent Cu and the metal, by about 0.1 eV for each Cu atom in our test against measurement. So it makes Cu₂O unstable against CuO and Cu, though the real one is stable.", "r²SCAN+U can choose the wrong magnetic order, or give one to a crystal that really has none."], "caution": "Some of these results are doubtful; see the notes after them.", "structure": {"cell": {"a": 6.141, "b": 6.515, "c": 9.265}, "sites": [["Cu", "8b", 0.25, 0.25, 0], ["Ni", "4a", 0, 0, 0.2225], ["Ge", "4a", 0, 0, 0.7597], ["O", "8c", 0, 0.2193, 0.6481], ["O", "8d", 0.2441, 0, 0.8617]], "relaxed_in": "r²SCAN+U (U = 2.4 eV on Ni)", "before_relaxation": {"source": "a calculated one from the Alexandria database", "space_group": "Fmm2", "cell": {"a": 6.245, "b": 6.569, "c": 9.35}, "sites": [["Cu", "8b", 0.25, 0.25, 0], ["Ni", "4a", 0, 0, 0.2264], ["Ge", "4a", 0, 0, 0.7585], ["O", "8c", 0, 0.2212, 0.6467], ["O", "8d", 0.243, 0, 0.8616]]}}, "values": {"formation_energy_eV_per_atom": -1.048, "energy_above_hull_meV_per_atom": 217, "band_gap_eV": 0.0, "states_at_fermi_level_per_eV_per_atom": 0.13, "unenhanced_sommerfeld_coefficient_mJ_per_K2_per_mol_of_atoms": 0.3, "density_g_per_cm3": 5.78, "volume_Å3_per_atom": 11.58, "magnetic_order": "ferromagnetic", "kind_of_order_is_decided_in_this_method": false, "net_moment_μB_per_formula_unit": 2.03, "dimensions_of_bonding": 3, "is_polar": true, "nearest_neighbours_Å": {"Ge–O": 1.76, "Ni–O": 1.95, "Cu–O": 2.07}, "neighbours": {"Cu": "4 O at 2.07 Å [CuO₄ tetrahedron, angles 97 to 118°]", "Ni": "4 O (2 at 1.95 and 2 at 2.03 Å) [NiO₄, with angles of 101, 103 and 139°]", "Ge": "4 O (2 at 1.76 and 2 at 1.77 Å) [GeO₄ tetrahedron, angles 108 to 116°]", "O1": "1 Ge at 1.76 Å, 1 Ni at 1.95 Å and 2 Cu at 2.07 Å", "O2": "1 Ge at 1.77 Å, 1 Ni at 2.03 Å and 2 Cu at 2.07 Å"}, "shortest_distances_of_other_pairs_Å": {"Cu–Ni": 3.04, "Cu–Cu": 3.07, "Ni–Ge": 3.09, "Cu–Ge": 3.16}, "lowest_mixture_of_other_formulas": [{"formula": "Ni2GeO4", "space_group": "Fd-3m", "share_of_atoms": 0.438, "formation_energy_eV_per_atom": -1.587, "structure_is_from": "the Materials Project"}, {"formula": "CuO", "space_group": "C2/c", "share_of_atoms": 0.25, "formation_energy_eV_per_atom": -0.845, "structure_is_from": "the Materials Project"}, {"formula": "GeO2", "space_group": "P4_2/mnm", "share_of_atoms": 0.188, "formation_energy_eV_per_atom": -1.917, "structure_is_from": "the Materials Project"}, {"formula": "Cu", "share_of_atoms": 0.125}], "energy_above_that_mixture_meV_per_atom": 217}, "notes_on_the_results": {"notes": ["Through its 4 O, Cu shares corners with 4 Cu (Cu–O–Cu 96 to 104°), 4 Ni and 4 Ge. Through its 4 O, Ni shares corners with 8 Cu and 4 Ge. Through its 4 O, Ge shares corners with 8 Cu and 4 Ni.", "Another structure of this formula, one built by analogy with a form of Cu₂NiSnO₄, in space group P2/m, lies 210 meV per atom below the crystal. That structure has a formation energy of −1.258 eV per atom and 10.8 Å³ per atom, and is listed with 8 atoms in its primitive cell. On its own mesh of k-points, that structure's gap is 1.1 eV in r²SCAN+U (a full calculation may find another magnetic order, and a gap that differs by about 1 eV).", "The magnetic order is undecided, since the lowest states are too close to rank with confidence.", "Occupations of the d shells' natural orbitals, out of 1 for each spin, with U = 2.4 eV on Ni: Ni, majority 1.00 × 2, 0.99 × 3 and minority 1.00 × 2, 0.99, 0.20, 0.15.", "The electrons with a U may settle in several states, and this is the lowest that a search found in this cell.", "It has no gap, as the valence and conduction bands overlap, by at least 0.29 eV.", "The crystal comes out as a metal with its U, which suits insulators: a U favours moments, and an order of charges or orbitals that would open a gap can be missed."]}, "run_times": {"relaxation_and_ground_state": ["The learned potential PET-OMat, first guess at the structure, which DFT may not use (8 atoms): 11 s on 4 vCPUs (AMD EPYC).", "r²SCAN+U single point, 12 runs: from 8 s (8 atoms, 75 k-points, spin-polarised, light settings) to 30 s (16 atoms, 144 k-points, spin-polarised, light settings) on 4 vCPUs (AMD EPYC), summing to 3.6 min.", "r²SCAN+U single point, 11 runs (spin-polarised): from 13 s (16 atoms, 144 k-points, light settings) to 1.8 min (32 atoms, 256 k-points) on 16 vCPUs (AMD EPYC), summing to 6.1 min.", "r²SCAN+U search for the lowest filling of the orbitals, 2 runs (8 atoms, 32 k-points, spin-polarised, light settings): 10 to 19 s each on 4 vCPUs (AMD EPYC).", "r²SCAN+U relaxation (8 atoms, 384 k-points, spin-polarised, 6 steps): 23 s on 16 vCPUs (AMD EPYC).", "r²SCAN+U single point with band energies, 4 runs (8 atoms, 1,024 k-points, spin-polarised): from 20 s (bands at 21 k-points) to 44 s (bands at 669 k-points) on 16 vCPUs (AMD EPYC), summing to 2.2 min.", "Together these used 2.6 vCPU-hours."]}}